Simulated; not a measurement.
{"formula": "SrRh4Sb2", "space_group": "P4_2/mnm", "property": "plasma frequency and Fermi velocity", "method": {"name": "r²SCAN", "program": "The DFT code and BoltzTraP2 26.3.1", "known_error": "In our tests on 28 metals, its plasma frequencies missed the measured ones by 13% in the median and were mostly too high, most of all in the magnets Fe and FeSn, at 1.7 and 2.6 times the measured."}, "notes": ["BoltzTraP2 interpolated the bands from 532 irreducible k-points. The sums over the Fermi surface are at 300 K, without spin–orbit coupling. The plasma frequency is Drude's, unscreened. All electrons are taken to have one mean free path λ, which isn't calculated. Correlations that make electrons heavier are left out."], "values": {"plasma_frequency_eV": 3.55, "rms_fermi_velocity_1e5_m_per_s": 3.79, "resistivity_times_mean_free_path_1e-16_ohm_m2": 15.5, "lowest_plasma_frequency_eV": 2.48, "highest_plasma_frequency_eV": 5.05, "resistivity_times_mean_free_path_along_best_axis_1e-16_ohm_m2": 7.52, "resistivity_times_mean_free_path_along_worst_axis_1e-16_ohm_m2": 32.8}, "structure": {"cell": {"a": 8.116, "c": 4.033}, "sites": [["Sr", "2a", 0, 0, 0], ["Rh", "8i", 0.1519, 0.5765, 0], ["Sb", "4f", 0.2724, 0.2724, 0]], "relaxed_in": "r²SCAN", "starting_structure": "a calculated one from the Alexandria database"}, "ground_state": {"method": "r²SCAN", "program": "dft", "energy_above_hull_meV_per_atom": 26, "magnetic_order": "none"}, "notes_on_the_results": {"notes": ["The plasma frequency is 2.48 eV in the ab plane and 5.05 along c, with a root mean square of 3.55. On their own k-mesh, these sums have 0.64 states per eV and atom at the Fermi level.", "The resistivity times λ is 32.8 × 10⁻¹⁶ Ω m² in the ab plane and 7.52 along c, with a harmonic mean of 15.5."]}, "run_times": {"this_property": ["r²SCAN single point with band energies, 7 runs (14 atoms, 160 k-points): from 9 s (bands at 90 k-points) to 46 s (bands at 532 k-points) on 16 vCPUs, summing to 2.6 min.", "BoltzTraP2, band interpolation and Boltzmann transport, 4 runs (14 atoms): from 3 s (10 bands, 42 irreducible k-points) to 5 s (10 bands, 532 irreducible k-points) on 4 vCPUs (Intel Xeon), summing to 16 s.", "Together these used 42 vCPU-minutes."]}}